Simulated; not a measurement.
{"formula": "CaVP2O7", "space_group": "P-1", "property": "relaxed structure and formation energy", "method": {"name": "r²SCAN+U (U = 1 eV on V)", "program": "dft", "known_error": "On oxides and halides with a U in our tests, it missed measured formation enthalpies by 0.03 eV per atom and volumes by 1% on average. Its competing phases and elements may have used any of our builds. Put on one zero, their energies agreed within 0.13 meV per atom in nine of ten, but about one magnetic run in fifty ended in another state."}, "notes": ["The hull is built from a list of measured and predicted phases of these elements, in the same method. Most of those were relaxed by a learned potential and then loosely by DFT, which in a few left the potential's cell as it was.", "The energies of the metals with a U, and of O₂, F₂ and Cl₂, each have a shift that is fitted to measured formation enthalpies.", "A label such as P1 counts that element's sites, in the structure's order.", "The formation energy is relative to fcc Ca, V's fitted energy, black P (measured enthalpies usually start from red P or else from white P, which lies higher) and O₂'s fitted energy.", "Our list of phases has no other structure of this formula, so none was compared.", "Its gap is called direct or indirect in the zone of the magnetic cell, which is twice as large as the crystal's primitive cell and folds its bands.", "In our tests on oxides, the gap in r²SCAN with a U missed measured ones by 0.5 eV on average, and was about as often too wide as too narrow.", "r²SCAN+U can choose the wrong magnetic order, or give one to a crystal that really has none."], "caution": "Some of these results are doubtful; see the notes after them.", "structure": {"cell": {"a": 6.606, "b": 6.59, "c": 6.493, "alpha": 82.97, "beta": 87.29, "gamma": 66.02}, "sites": [["Ca", "2i", 0.1896, 0.2636, 0.3715], ["V", "2i", 0.2224, 0.8988, 0.8509], ["P", "2i", 0.2585, 0.7646, 0.3572], ["P", "2i", 0.3215, 0.3631, 0.8725], ["O", "2i", 0.1388, 0.9457, 0.178], ["O", "2i", 0.1403, 0.6182, 0.4351], ["O", "2i", 0.1468, 0.6003, 0.8733], ["O", "2i", 0.2571, 0.2079, 0.7636], ["O", "2i", 0.3051, 0.8839, 0.5248], ["O", "2i", 0.4239, 0.2578, 0.086], ["O", "2i", 0.4844, 0.6002, 0.2684]], "relaxed_in": "r²SCAN+U (U = 1 eV on V)", "before_relaxation": {"source": "a calculated one from the Materials Project", "space_group": "P-1", "cell": {"a": 6.316, "b": 6.712, "c": 7.149, "alpha": 83.32, "beta": 88.62, "gamma": 68.27}, "sites": [["Ca", "2i", 0.1957, 0.2894, 0.3645], ["V", "2i", 0.2436, 0.8682, 0.8128], ["P", "2i", 0.2646, 0.7795, 0.3792], ["P", "2i", 0.3285, 0.3418, 0.8781], ["O", "2i", 0.1097, 0.9957, 0.2711], ["O", "2i", 0.1404, 0.6302, 0.4477], ["O", "2i", 0.1605, 0.577, 0.8505], ["O", "2i", 0.2518, 0.1859, 0.7876], ["O", "2i", 0.3944, 0.8283, 0.5374], ["O", "2i", 0.4097, 0.2677, 0.0846], ["O", "2i", 0.4426, 0.6505, 0.2315]]}}, "values": {"formation_energy_eV_per_atom": -2.793, "energy_above_hull_meV_per_atom": 0, "band_gap_eV": 3.31, "gap_is_direct": true, "least_direct_gap_eV": 3.31, "density_g_per_cm3": 3.43, "volume_Å3_per_atom": 11.65, "magnetic_order": "antiferromagnetic", "kind_of_order_is_decided_in_this_method": true, "net_moment_μB_per_formula_unit": 0.0, "dimensions_of_bonding": 3, "is_polar": false, "nearest_neighbours_Å": {"P–O": 1.5, "V–O": 2.15, "Ca–O": 2.31}, "neighbours": {"Ca": "8 O (7 at 2.31 to 2.71 and 1 at 3.15 Å) [2 more O at 3.49 to 3.57 Å]", "V": "6 O at 2.15 to 2.21 Å [VO₆ octahedron, angles 77 to 100°]", "P1 and P2": "4 O at 1.50 to 1.62 Å", "O1": "1 P at 1.54 Å, 2 V at 2.19 and 2.20 Å and 1 Ca at 2.71 Å", "O2": "1 P at 1.50 Å and 2 Ca at 2.31 and 2.35 Å", "O3, O4 and O6": "1 P at 1.51 to 1.53 Å, 1 V at 2.15 to 2.21 Å and 1 Ca at 2.35 to 2.58 Å", "O5": "1 P at 1.53 Å, 1 V at 2.17 Å and 2 Ca at 2.40 and 3.15 Å", "O7": "2 P at 1.58 and 1.62 Å (134° apart)"}, "shortest_distances_of_other_pairs_Å": {"Ca–P": 3.14, "V–V": 3.33, "Ca–Ca": 3.65, "Ca–V": 3.65}, "lowest_mixture_of_other_formulas": [{"formula": "Ca2V(PO4)(P2O7)", "space_group": "P2_1/c", "share_of_atoms": 0.618, "formation_energy_eV_per_atom": -2.915, "structure_is_from": "the Materials Project"}, {"formula": "CaV2O(PO4)2", "space_group": "Pnma", "share_of_atoms": 0.255, "formation_energy_eV_per_atom": -2.79, "structure_is_from": "the Materials Project"}, {"formula": "VPO4", "space_group": "Cmcm", "share_of_atoms": 0.109, "formation_energy_eV_per_atom": -2.574, "structure_is_from": "the Materials Project"}, {"formula": "P", "share_of_atoms": 0.018}], "energy_above_that_mixture_meV_per_atom": 0}, "notes_on_the_results": {"notes": ["DFT reaches this structure both by itself and after a learned potential has taken the relaxation's first steps. No distortion of lower symmetry was looked for, except any that an order of spins or orbitals brings, so the crystal may be unstable against one.", "The crystal's relaxation moved far from the starting structure.", "Through its 8 O, Ca shares edges with 2 Ca, 3 V and 1 P, and corners with 1 V and 6 P. Through its 6 O, V shares edges with 3 Ca and 1 V, and corners with 1 Ca and 6 P. Through its 4 O, P1 shares an edge with 1 Ca, and corners with 3 Ca, 3 V and 1 P (P–O–P 134°). Through its 4 O, P2 shares corners with 3 Ca, 3 V and 1 P (P–O–P 134°).", "Occupations of the d shells' natural orbitals, out of 1 for each spin, with U = 1 eV on V: V, majority 0.99 × 3, 0.12 × 2 and minority 0.10 × 2, 0.03 × 3."]}, "run_times": {"relaxation_and_ground_state": ["The learned potential PET-OMat, first guess at the structure, which DFT may not use (22 atoms): 13 s on 4 vCPUs (AMD EPYC).", "r²SCAN+U single point, 35 runs (spin-polarised): from 8 s (22 atoms, 48 k-points, light settings) to 43 s (44 atoms, 90 k-points) on 16 vCPUs (AMD EPYC), summing to 9.3 min.", "r²SCAN+U single point (22 atoms, 48 k-points, light settings): 14 s on 4 vCPUs (AMD EPYC).", "r²SCAN+U relaxation, 4 runs (spin-polarised): from 11 s (22 atoms, 3×3×3 k-mesh, 2 steps) to 65 s (22 atoms, 48 k-points, 8 steps) on 16 vCPUs, summing to 2.0 min.", "r²SCAN+U single point with band energies, 2 runs (44 atoms, 90 k-points, spin-polarised): 69 s (bands at 52 k-points) and 99 s (bands at 87 k-points) on 16 vCPUs (AMD EPYC).", "Together these used 3.8 vCPU-hours."]}}